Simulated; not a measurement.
{"formula": "MoAl3", "space_group": "Immm", "property": "relaxed structure and formation energy", "method": {"name": "r²SCAN", "program": "dft", "known_error": "On alloys and other crystals with few anions or none in our tests, it missed measured formation enthalpies by 0.05 eV per atom and volumes by 1.5% on average. Its competing phases and elements may have used any of our builds. Put on one zero, their energies agreed within 0.13 meV per atom in nine of ten, but about one magnetic run in fifty ended in another state."}, "notes": ["A learned potential took the relaxation's first steps, and DFT finished it. No distortion of lower symmetry was looked for, except any that an order of spins or orbitals brings, so the crystal may be unstable against one.", "The hull is built from a list of measured and predicted phases of these elements, in the same method. Most of those were relaxed by a learned potential and then loosely by DFT, which in a few left the potential's cell as it was.", "In our tests the cohesive energies of 22 transition metals missed by 0.4 eV per atom on average, and a compound carries its elements' errors in proportion.", "The states at the Fermi level are averaged over about 0.1 eV.", "A label such as Al1 counts that element's sites, in the structure's order.", "The formation energy is relative to bcc Mo and fcc Al.", "r²SCAN can give a metal moments that are too large, or that the real one lacks, and can choose the wrong order."], "values": {"formation_energy_eV_per_atom": -0.311, "energy_above_hull_meV_per_atom": 44, "cohesive_energy_eV_per_atom": 4.41, "band_gap_eV": 0.0, "states_at_fermi_level_per_eV_per_atom": 0.33, "unenhanced_sommerfeld_coefficient_mJ_per_K2_per_mol_of_atoms": 0.77, "density_g_per_cm3": 4.91, "volume_Å3_per_atom": 14.97, "magnetic_order": "antiferromagnetic", "kind_of_order_is_decided_in_this_method": true, "net_moment_μB_per_formula_unit": 0.0, "dimensions_of_bonding": 3, "is_polar": false, "nearest_neighbours_Å": {"Al–Al": 2.69, "Mo–Al": 2.69}, "neighbours": {"Mo": "12 Al (4 at 2.69, 4 at 2.76 and 4 at 2.87 Å) [cuboctahedron]", "Al1": "4 Mo at 2.69 Å and 8 Al (4 at 2.77 and 4 at 2.86 Å) [cuboctahedron]", "Al2": "8 Al (4 at 2.69, 2 at 2.77 and 2 at 2.86 Å) and 4 Mo (2 at 2.76 and 2 at 2.87 Å) [cuboctahedron]"}, "shortest_distances_of_other_pairs_Å": {"Mo–Mo": 3.65}, "lowest_mixture_of_other_formulas": [{"formula": "Mo3Al8", "space_group": "C2/m", "share_of_atoms": 0.786, "formation_energy_eV_per_atom": -0.372, "structure_is_from": "the Materials Project"}, {"formula": "MoAl5", "space_group": "P6_322", "share_of_atoms": 0.214, "formation_energy_eV_per_atom": -0.266, "structure_is_from": "the Materials Project"}], "energy_above_that_mixture_meV_per_atom": 39}, "measured": ["Measured on MoAl3 (phase not stated): band gap 0 eV (metallic, no gap).", "Measured on Al3Mo (Cm): volume 15.11 Å³/atom (diffraction)."], "structure": {"cell": {"a": 3.647, "b": 3.956, "c": 8.297}, "sites": [["Mo", "2a", 0, 0, 0], ["Al", "2c", 0.5, 0.5, 0], ["Al", "4j", 0.5, 0, 0.2491]], "relaxed_in": "r²SCAN", "before_relaxation": {"source": "a calculated one from the Alexandria database", "space_group": "Immm", "cell": {"a": 3.673, "b": 3.958, "c": 8.362}, "sites": [["Mo", "2a", 0, 0, 0], ["Al", "2c", 0.5, 0.5, 0], ["Al", "4j", 0.5, 0, 0.2492]]}}, "notes_on_the_results": {"notes": ["The crystal lies 44 meV per atom above another structure of this formula, one from the Materials Project in space group C2/m. That structure has a formation energy of −0.355 eV per atom and 15.0 Å³ per atom, and is listed with 16 atoms in its primitive cell. On its own mesh of k-points, that structure's gap is zero in r²SCAN. The Materials Project or the COD lists a sample in that space group."]}, "run_times": {"relaxation_and_ground_state": ["The learned potential PET-MAD, first guess at the structure, which DFT may not use (4 atoms): 10 s on 4 vCPUs (Intel Xeon).", "r²SCAN single point, 8 runs: from 5 s (4 atoms, 147 k-points, spin-polarised) to 11 s (8 atoms, 294 k-points, spin-polarised, light settings) on 4 vCPUs (Intel Xeon), summing to 70 s.", "r²SCAN single point (8 atoms, 1,920 k-points, spin-polarised): 8 s on 16 vCPUs (AMD EPYC).", "r²SCAN relaxation, 4 runs (spin-polarised): from 5 s (4 atoms, 768 k-points, 6 steps) to 16 s (4 atoms, 3,840 k-points, 5 steps) on 16 vCPUs, summing to 49 s.", "r²SCAN single point with band energies (8 atoms, 1,920 k-points, bands at 482 k-points, spin-polarised): 12 s on 16 vCPUs (AMD EPYC).", "Together these used 24 vCPU-minutes."]}}